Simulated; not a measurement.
{"formula": "NiRh4IrGa2", "space_group": "P4/mmm", "property": "plasma frequency and Fermi velocity", "method": {"name": "r²SCAN", "program": "The DFT code and BoltzTraP2 26.3.1", "known_error": "In our tests on 28 metals, its plasma frequencies missed the measured ones by 13% in the median and were mostly too high, most of all in the magnets Fe and FeSn, at 1.7 and 2.6 times the measured."}, "notes": ["BoltzTraP2 interpolated the bands from 1530 irreducible k-points. The sums over the Fermi surface are at 300 K, without spin–orbit coupling. The plasma frequency is Drude's, unscreened. All electrons are taken to have one mean free path λ, which isn't calculated. Correlations that make electrons heavier are left out.", "These are the figures of the magnetic order that is given, and can change much with that order.", "The remaining notes are on the crystal's structure and ground state.", "r²SCAN can give a metal moments that are too large, or that the real one lacks, and can choose the wrong order."], "caution": "The crystal's structure or ground state is in some doubt; see the notes after the results.", "structure": {"cell": {"a": 3.89, "c": 7.104}, "sites": [["Ni", "1a", 0, 0, 0], ["Rh", "4i", 0, 0.5, 0.2417], ["Ir", "1d", 0.5, 0.5, 0.5], ["Ga", "1b", 0, 0, 0.5], ["Ga", "1c", 0.5, 0.5, 0]], "relaxed_in": "r²SCAN", "starting_structure": "a calculated one from the Open Quantum Materials Database"}, "values": {"plasma_frequency_eV": 2.91, "rms_fermi_velocity_1e5_m_per_s": 2.67, "resistivity_times_mean_free_path_1e-16_ohm_m2": 18.3, "lowest_plasma_frequency_eV": 2.73, "highest_plasma_frequency_eV": 2.99, "resistivity_times_mean_free_path_along_best_axis_1e-16_ohm_m2": 16.1, "resistivity_times_mean_free_path_along_worst_axis_1e-16_ohm_m2": 25.1}, "ground_state": {"method": "r²SCAN", "program": "dft", "energy_above_hull_meV_per_atom": 103, "magnetic_order": "antiferromagnetic", "kind_of_order_is_decided_in_this_method": false}, "notes_on_the_results": {"notes": ["The plasma frequency is 2.99 eV in the ab plane and 2.73 along c, with a root mean square of 2.91. On their own k-mesh, these sums have 0.61 states per eV and atom at the Fermi level.", "The resistivity times λ is 16.1 × 10⁻¹⁶ Ω m² in the ab plane and 25.1 along c, with a harmonic mean of 18.3.", "The remaining notes are on the crystal's structure and ground state.", "The magnetic order is undecided, since the lowest states are too close to rank with confidence."]}, "run_times": {"this_property": ["r²SCAN single point with band energies, 14 runs (16 atoms, 400 k-points, spin-polarised): from 24 s (bands at 45 k-points) to 78 s (bands at 320 k-points) on 16 vCPUs, summing to 13 min.", "BoltzTraP2, band interpolation and Boltzmann transport, 5 runs (16 atoms, 36 bands): from 6 s (45 irreducible k-points) to 30 s (1,530 irreducible k-points) on 4 vCPUs (Intel Xeon), summing to 64 s.", "Together these used 3.5 vCPU-hours."]}}